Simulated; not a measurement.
{"formula": "CaPdAg4", "space_group": "F-43m", "property": "plasma frequency and Fermi velocity", "method": {"name": "r²SCAN", "program": "The DFT code and BoltzTraP2 26.3.1", "known_error": "In our tests on 28 metals, its plasma frequencies missed the measured ones by 13% in the median and were mostly too high, most of all in the magnets Fe and FeSn, at 1.7 and 2.6 times the measured."}, "notes": ["BoltzTraP2 interpolated the bands from 413 irreducible k-points. The sums over the Fermi surface are at 300 K, without spin–orbit coupling. The plasma frequency is Drude's, unscreened. All electrons are taken to have one mean free path λ, which isn't calculated. Correlations that make electrons heavier are left out."], "structure": {"cell": {"a": 7.722}, "sites": [["Ca", "4a", 0, 0, 0], ["Pd", "4c", 0.25, 0.25, 0.25], ["Ag", "16e", 0.6246, 0.6246, 0.6246]], "relaxed_in": "r²SCAN", "starting_structure": "a calculated one from the Alexandria database"}, "values": {"plasma_frequency_eV": 5.36, "rms_fermi_velocity_1e5_m_per_s": 8.87, "resistivity_times_mean_free_path_1e-16_ohm_m2": 15.4}, "ground_state": {"method": "r²SCAN", "program": "dft", "energy_above_hull_meV_per_atom": 73, "magnetic_order": "none"}, "notes_on_the_results": {"notes": ["On their own k-mesh, these sums have 0.27 states per eV and atom at the Fermi level."]}, "run_times": {"this_property": ["r²SCAN single point with band energies, 6 runs (6 atoms, 7×7×7 k-mesh): from 12 s (bands at 35 k-points) to 45 s (bands at 320 k-points) on 4 vCPUs (AMD EPYC), summing to 3.0 min.", "r²SCAN single point with band energies (6 atoms, 7×7×7 k-mesh, bands at 413 k-points): 11 s on 16 vCPUs (AMD EPYC).", "BoltzTraP2, band interpolation and Boltzmann transport, 4 runs (6 atoms, 4 bands): from 8 s (35 irreducible k-points) to 16 s (413 irreducible k-points) on 4 vCPUs (AMD EPYC), summing to 47 s.", "Together these used 18 vCPU-minutes."]}}